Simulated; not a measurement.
{"formula": "ScMgSi", "space_group": "Pnma", "property": "relaxed structure and formation energy", "method": {"name": "r²SCAN", "program": "dft", "known_error": "On alloys and other crystals with few anions or none in our tests, it missed measured formation enthalpies by 0.05 eV per atom and volumes by 1.5% on average. Its competing phases and elements may have used any of our builds. Put on one zero, their energies agreed within 0.13 meV per atom in nine of ten, but about one magnetic run in fifty ended in another state."}, "notes": ["A learned potential took the relaxation's first steps, and DFT finished it. No distortion of lower symmetry was looked for, except any that an order of spins or orbitals brings, so the crystal may be unstable against one.", "The hull is built from a list of measured and predicted phases of these elements, in the same method. Most of those were relaxed by a learned potential and then loosely by DFT, which in a few left the potential's cell as it was.", "In our tests the cohesive energies of 22 transition metals missed by 0.4 eV per atom on average, and a compound carries its elements' errors in proportion.", "The states at the Fermi level are averaged over about 0.1 eV.", "The formation energy is relative to hcp Sc (ferromagnetic in r²SCAN, unlike the real metal; the moments lower that metal by about 40 meV per Sc atom), hcp Mg and diamond Si.", "Our list of phases has no other structure of this formula, so none was compared."], "caution": "Some of these results are doubtful; see the notes after them.", "values": {"formation_energy_eV_per_atom": -0.508, "energy_above_hull_meV_per_atom": 81, "cohesive_energy_eV_per_atom": 3.98, "band_gap_eV": 0.0, "states_at_fermi_level_per_eV_per_atom": 0.54, "unenhanced_sommerfeld_coefficient_mJ_per_K2_per_mol_of_atoms": 1.26, "density_g_per_cm3": 2.83, "volume_Å3_per_atom": 19.04, "magnetic_order": "ferromagnetic", "kind_of_order_is_decided_in_this_method": false, "net_moment_μB_per_formula_unit": 0.31, "dimensions_of_bonding": 3, "is_polar": false, "nearest_neighbours_Å": {"Mg–Si": 2.66, "Sc–Si": 2.82}, "neighbours": {"Sc": "5 Si (2 at 2.82, 1 at 2.89 and 2 at 3.00 Å), 6 Mg at 3.12 to 3.30 Å and 4 Sc (2 at 3.52 and 2 at 3.64 Å)", "Mg": "4 Si (2 at 2.66, 1 at 2.68 and 1 at 2.74 Å), 2 Mg at 2.99 Å and 6 Sc at 3.12 to 3.30 Å", "Si": "4 Mg (2 at 2.66, 1 at 2.68 and 1 at 2.74 Å) and 5 Sc (2 at 2.82, 1 at 2.89 and 2 at 3.00 Å)"}, "shortest_distances_of_other_pairs_Å": {"Si–Si": 3.94}, "lowest_mixture_of_other_formulas": [{"formula": "Sc2MgSi2", "space_group": "P4/mbm", "share_of_atoms": 0.833, "formation_energy_eV_per_atom": -0.707, "structure_is_by_analogy": true}, {"formula": "Mg", "share_of_atoms": 0.167}], "energy_above_that_mixture_meV_per_atom": 81}, "structure": {"cell": {"a": 6.792, "b": 4.06, "c": 8.286}, "sites": [["Sc", "4c", 0.0346, 0.25, 0.1713], ["Mg", "4c", 0.1439, 0.25, 0.5597], ["Si", "4c", 0.2501, 0.25, 0.8706]], "relaxed_in": "r²SCAN", "before_relaxation": {"source": "a calculated one from the Alexandria database", "space_group": "Pnma", "cell": {"a": 6.785, "b": 4.068, "c": 8.304}, "sites": [["Sc", "4c", 0.0355, 0.25, 0.1712], ["Mg", "4c", 0.1444, 0.25, 0.5595], ["Si", "4c", 0.249, 0.25, 0.8698]]}}, "notes_on_the_results": {"notes": ["The magnetic order is undecided, since the lowest states are too close to rank with confidence. DFT often gives a metal weak moments that the real one lacks, so this one's may not be real."]}, "run_times": {"relaxation_and_ground_state": ["The learned potential PET-MAD, first guess at the structure, which DFT may not use (12 atoms): 13 s on 4 vCPUs (Intel Xeon).", "r²SCAN single point, 4 runs (12 atoms): from 10 s (200 k-points, light settings) to 27 s (180 k-points, spin-polarised, light settings) on 4 vCPUs (Intel Xeon), summing to 79 s.", "r²SCAN single point, 11 runs (spin-polarised): from 7 s to 43 s (both of those: 12 atoms, 200 k-points, light settings) on 16 vCPUs (Intel Xeon), summing to 4.5 min.", "r²SCAN relaxation, 2 runs (12 atoms): 14 s (360 k-points, 4 steps) and 21 s (168 k-points, spin-polarised, 6 steps) on 16 vCPUs (Intel Xeon).", "r²SCAN single point with band energies (12 atoms, 360 k-points, bands at 198 k-points, spin-polarised): 33 s on 16 vCPUs (Intel Xeon).", "Together these used 96 vCPU-minutes."]}}